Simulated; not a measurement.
{"formula": "C3H8NaO6P", "space_group": "P2_1/c", "property": "electric field gradients and quadrupole couplings", "method": {"name": "r²SCAN+rVV10", "program": "dft", "known_error": "In our tests on 74 crystals, 83 quadrupole couplings of various elements lay typically 10% from the measured ones, and within 25% four times in five, though small ones can be far off."}, "notes": ["The gradients are for atoms at rest. Vzz is the tensor's principal value of largest size. A coupling is the size of eQVzz/h, for the isotope's tabulated quadrupole moment Q (Stone, IAEA, INDC(NDS)-0833, 2021). A site's number counts its element's sites in the structure's order.", "Our tests had no ²H. Where water or a CH₃, NH₃ or NH₄ group turns, a measured coupling is an average, and can be far smaller.", "The remaining notes are on the crystal's structure and ground state.", "The gap in r²SCAN+rVV10 is typically 20 to 30% too narrow, by our tests."], "caution": "Some of these results are doubtful; see the notes after them.", "structure": {"cell": {"a": 5.876, "b": 9.464, "c": 13.569, "beta": 113.46}, "sites": [["Na", "4e", 0.167, 0.0128, 0.141], ["H", "4e", 0.051, 0.0053, 0.5973], ["H", "4e", 0.0413, 0.0131, 0.2953], ["H", "4e", 0.1131, 0.2084, 0.7638], ["H", "4e", 0.264, 0.0315, 0.428], ["H", "4e", 0.2832, 0.1227, 0.952], ["H", "4e", 0.3305, 0.0187, 0.8752], ["H", "4e", 0.3736, 0.7256, 0.1402], ["H", "4e", 0.3891, 0.1274, 0.5814], ["C", "4e", 0.0994, 0.5268, 0.8769], ["C", "4e", 0.1508, 0.685, 0.8806], ["C", "4e", 0.1981, 0.7467, 0.9899], ["P", "4e", 0.432, 0.7238, 0.8521], ["O", "4e", 0.0498, 0.2383, 0.1956], ["O", "4e", 0.1022, 0.6432, 0.5004], ["O", "4e", 0.2213, 0.0969, 0.8764], ["O", "4e", 0.3551, 0.674, 0.0713], ["O", "4e", 0.3677, 0.6853, 0.7364], ["O", "4e", 0.4813, 0.1278, 0.111]], "relaxed_in": "r²SCAN+rVV10", "starting_structure": "a measured one from the Crystallography Open Database"}, "values": {"sites": {"Na": {"Vzz_1e21_V_per_m2": 1.11, "asymmetry": 0.82, "Vzz_axis": "at 63° to its shortest bond (to O)", "isotope": "23Na", "quadrupole_coupling_size_MHz": 2.8, "highest_NQR_line_MHz": 1.55}, "H1": {"Vzz_1e21_V_per_m2": 2.77, "asymmetry": 0.03, "isotope": "2H", "quadrupole_coupling_size_MHz": 0.191, "highest_NQR_line_MHz": 0.145}, "H2": {"Vzz_1e21_V_per_m2": 2.84, "asymmetry": 0.03, "isotope": "2H", "quadrupole_coupling_size_MHz": 0.196, "highest_NQR_line_MHz": 0.148}, "H3": {"Vzz_1e21_V_per_m2": 3.08, "asymmetry": 0.19, "isotope": "2H", "quadrupole_coupling_size_MHz": 0.213, "highest_NQR_line_MHz": 0.17}, "H4": {"Vzz_1e21_V_per_m2": 2.8, "asymmetry": 0.04, "isotope": "2H", "quadrupole_coupling_size_MHz": 0.193, "highest_NQR_line_MHz": 0.147}, "H5": {"Vzz_1e21_V_per_m2": 3.83, "asymmetry": 0.1, "isotope": "2H", "quadrupole_coupling_size_MHz": 0.265, "highest_NQR_line_MHz": 0.205}, "H6": {"Vzz_1e21_V_per_m2": 3.28, "asymmetry": 0.14, "isotope": "2H", "quadrupole_coupling_size_MHz": 0.227, "highest_NQR_line_MHz": 0.178}, "H7": {"Vzz_1e21_V_per_m2": 2.1, "asymmetry": 0.18, "isotope": "2H", "quadrupole_coupling_size_MHz": 0.145, "highest_NQR_line_MHz": 0.115}, "H8": {"Vzz_1e21_V_per_m2": 1.63, "asymmetry": 0.02, "isotope": "2H", "quadrupole_coupling_size_MHz": 0.113, "highest_NQR_line_MHz": 0.085}, "C1": {"Vzz_1e21_V_per_m2": 1.2, "asymmetry": 0.12}, "C2": {"Vzz_1e21_V_per_m2": 3.08, "asymmetry": 0.2}, "C3": {"Vzz_1e21_V_per_m2": 3.81, "asymmetry": 0.78}, "P": {"Vzz_1e21_V_per_m2": 1.22, "asymmetry": 0.68}, "O1": {"Vzz_1e21_V_per_m2": 16.5, "asymmetry": 0.96, "isotope": "17O", "quadrupole_coupling_size_MHz": 10.2, "highest_NQR_line_MHz": 2.72}, "O2": {"Vzz_1e21_V_per_m2": -14.5, "asymmetry": 0.16, "isotope": "17O", "quadrupole_coupling_size_MHz": 9.0, "highest_NQR_line_MHz": 2.69}, "O3": {"Vzz_1e21_V_per_m2": -14.0, "asymmetry": 0.76, "isotope": "17O", "quadrupole_coupling_size_MHz": 8.65, "highest_NQR_line_MHz": 2.38}, "O4": {"Vzz_1e21_V_per_m2": 12.2, "asymmetry": 0.21, "isotope": "17O", "quadrupole_coupling_size_MHz": 7.57, "highest_NQR_line_MHz": 2.25}, "O5": {"Vzz_1e21_V_per_m2": 7.83, "asymmetry": 0.38, "isotope": "17O", "quadrupole_coupling_size_MHz": 4.84, "highest_NQR_line_MHz": 1.42}, "O6": {"Vzz_1e21_V_per_m2": 7.53, "asymmetry": 0.2, "isotope": "17O", "quadrupole_coupling_size_MHz": 4.66, "highest_NQR_line_MHz": 1.39}}}, "ground_state": {"method": "r²SCAN+rVV10", "program": "dft", "energy_above_hull_meV_per_atom": 176, "magnetic_order": "none"}, "notes_on_the_results": {"notes": ["Where the asymmetry is near 1, Vzz's sign and axis say little."]}, "run_times": {"this_property": ["r²SCAN+rVV10 single point with electric field gradients (76 atoms, 60 k-points): 28 s on 16 vCPUs (AMD EPYC)."]}}